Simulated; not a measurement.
{"formula": "NaCo2Mo2O10H3", "space_group": "C2/m", "property": "effective masses", "method": {"name": "r²SCAN+U without spin–orbit coupling or phonons, as the bare bands' conductivity masses, averaged over each edge's carriers at 300 K", "program": "The DFT code and BoltzTraP2 26.3.1"}, "notes": ["A carrier's mass is the harmonic mean over directions.", "The distance to the next band is the least at one k-point, among the states within 0.1 eV of the edge.", "The moments are held in their order, which a real crystal may have lost at 300 K. Another order, even of nearly the same energy, can halve or double a heavy mass.", "Values are capped at 50 mₑ. A heavier mass is only rough, and the interpolation's noise can make it far too light.", "These masses can depend strongly on the U, and with the same U two codes differed by a quarter in one of our tests. Real carriers in such a crystal may hop as small polarons, which are left out.", "The remaining notes are on the crystal's structure and ground state.", "In our tests on oxides, the gap in r²SCAN with a U missed measured ones by 0.5 eV on average, and was about as often too wide as too narrow.", "r²SCAN+U can choose the wrong magnetic order, or give one to a crystal that really has none."], "caution": "Some of these results are doubtful; see the notes after them.", "structure": {"cell": {"a": 9.272, "b": 6.355, "c": 7.626, "beta": 115.71}, "sites": [["Na", "2a", 0, 0, 0], ["Co", "4f", 0.25, 0.25, 0.5], ["Mo", "4i", 0.4192, 0, 0.212], ["O", "4i", 0.1453, 0, 0.5812], ["O", "4i", 0.2617, 0, 0.9812], ["O", "4i", 0.3307, 0, 0.3832], ["O", "8j", 0.0398, 0.2742, 0.2409], ["H", "2c", 0, 0, 0.5], ["H", "4i", 0.178, 0, 0.7217]], "relaxed_in": "r²SCAN+U (U = 2.3 eV on Co and 2.7 eV on Mo)", "starting_structure": "a calculated one from the Open Quantum Materials Database"}, "values": {"electron_mass_mₑ": 6.1, "electron_masses_by_direction_mₑ": {"at 11° from c": 3.9, "at 11° from the normal to the bc plane": 7.8, "along b": 9.3}, "electron_density_of_states_mass_mₑ": 5.5, "effective_density_of_conduction_states_at_300_K_per_cm3": 3.2e+20, "distance_to_the_next_conduction_band_of_its_spin_eV": 0.0, "hole_mass_mₑ": 6.3, "hole_masses_by_direction_mₑ": {"along b": 4.0, "along a": 4.5, "normal to the ab plane": "over 50"}, "hole_density_of_states_mass_mₑ": 5.9, "effective_density_of_valence_states_at_300_K_per_cm3": 3.6e+20, "distance_to_the_next_valence_band_of_its_spin_eV": 0.02}, "ground_state": {"method": "r²SCAN+U", "program": "dft", "energy_above_hull_meV_per_atom": 0, "magnetic_order": "antiferromagnetic"}, "notes_on_the_results": {"notes": ["Holes: 4.04 mₑ along b, 4.54 along a and 92 normal to the ab plane, with a harmonic mean of 6.26. Their density-of-states mass, with all bands and valleys, is 5.94 mₑ. At the edge's own wavevector, the next band of its spin lies 0.10 eV lower. Among the states within 0.1 eV of the edge, that vertical distance falls to about 0.02 eV.", "The magnetic cell is twice as large as the crystal's primitive cell. That folds the bands, so the next band can be the same one, brought from another wavevector."], "on_the_method": {"known_error": "We have no test on magnets or on bands as narrow as its electrons' and holes', whose masses depend strongly on the functional and the U, and whose real carriers often hop as small polarons."}}, "run_times": {"this_property": ["r²SCAN+U single point with band energies, 5 runs (36 atoms, 96 k-points, spin-polarised): from 37 s (bands at 46 k-points) to 1.7 min (bands at 320 k-points) on 16 vCPUs (AMD EPYC), summing to 6.1 min.", "BoltzTraP2, band interpolation and Boltzmann transport (36 atoms, 28 bands, 392 irreducible k-points): 10 s on 4 vCPUs (AMD EPYC).", "Together these used 98 vCPU-minutes."]}}